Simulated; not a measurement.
{"material": "amorphous Si₀.₆La₀.₄O₁.₈ on GaN", "family": "amorphous insulators on GaN and silicon carbide", "design": {"channel": "GaN", "host": "Si", "guest": "La", "share": 0.4, "nitrogen": 0}, "what": "one periodic stack of amorphous Si₀.₆La₀.₄O₁.₈ and GaN(0001), with two interfaces", "formula": "Ga120La16H18N120O81Si24", "method": "Quenched from the melt with the learned potential PET-MAD, and partly relaxed in r²SCAN with the channel's inner planes held. The barriers use this stack's line-up, HSE06 edges for the channel, and dielectric-dependent PBE0 edges for the vibrating glass. The channel is two mirrored halves, whose backs are capped with hydrogen and face each other across a gap.", "check_against_measurements": {"summary": "Barriers for holes were compared with 18 photoemission values from three groups, mostly of simple oxides on GaN. A change of insulator within one group's values was 0.63 eV off, against 1.03 eV for predicting no change, but among the metal oxides alone it was hardly better than predicting no change. Barriers for electrons failed the same check (1.6 eV off, no better than no change), and oxynitrides, the interface's own dipole and the other properties are unchecked.", "properties": {"barrier for holes": {"bar": "missed, with an error in a change of 0.63 eV, where 0.5 was allowed and predicting no change gives 1.03", "least_change_taken_as_resolved": "0.65 eV"}}, "failed": {"barrier for electrons": "an error in a change of 1.63 eV, against a bar of 0.50 and 1.60 for predicting no change"}}, "known_limit": "Against 12 measured cases on GaN and SiC, ten of this method's conduction edges were within about 0.8 eV, as often high as low. MgO's was about 3 eV too low, and that of an oxide of Al and Ti 1.5 eV too high. So a change in the barrier for electrons between insulators was no better than predicting none.", "caveats": ["By our own rule, a cell is partly crystallised if its cations' strongest Bragg peak is over half a perfect crystal's. Glassy ones have 0.15 to 0.4 of it, and some lie between.", "The hybrid's gaps of these glasses can miss those of real films by about 2 eV either way. Silica's is 9.9 eV against a measured 8.9 (Afanas'ev and Stesmans, 2000), and MgO's barriers on GaN are 2.3 eV for holes and 0.1 for electrons, against a measured 1.2 and 2.8 (Supardan and colleagues, 2019)."], "against_photoemission": "This very pair wasn't compared. In the check's SiO₂ on GaN, the barrier for holes is within 0.1 eV of the median of 2 series of measurements (whose values span 1.2 eV). This design may miss by another amount.", "quench_ps": 13.8, "partly_crystallised": false, "strongest_bragg_peak_of_the_cations": 0.197, "barriers_ev": {"electrons": 3.499, "holes": 0.7}, "r2scan_gap_at_one_k_point_ev": 1.283, "largest_force_left_ev_angstrom": 0.118, "structure_from_learned_potential": {"lattice_angstrom": [[9.567, 5.524, 0.0], [-9.567, 5.524, 0.0], [0.0, 0.0, 47.361]], "sites_fractional": [["Ga", 0.996, 0.5016, 0.585], ["Ga", 0.1639, 0.8353, 0.593], ["Ga", 0.9946, 0.9986, 0.5886], ["Ga", 0.166, 0.3328, 0.5846], ["Ga", 0.3322, 0.6673, 0.5895], ["Ga", 0.3302, 0.1672, 0.5931], ["Ga", 0.4957, 0.4986, 0.5952], ["Ga", 0.6626, 0.8368, 0.5934], ["Ga", 0.4951, 0.9965, 0.5912], ["Ga", 0.6595, 0.327, 0.5924], ["Ga", 0.8262, 0.6687, 0.5958], ["Ga", 0.8349, 0.1662, 0.5934], ["N", 0.1634, 0.6678, 0.578], ["N", 0.3295, 0.001, 0.5787], ["N", 0.1644, 0.1666, 0.5771], ["N", 0.3317, 0.5002, 0.5784], ["N", 0.4966, 0.8324, 0.5774], ["N", 0.4951, 0.3331, 0.5792], ["N", 0.6605, 0.6665, 0.5801], ["N", 0.8302, 0.0023, 0.5777], ["N", 0.6667, 0.1626, 0.5794], ["N", 0.8277, 0.5002, 0.5799], ["N", 0.996, 0.8293, 0.5795], ["N", 0.9991, 0.3351, 0.578], ["Ga", 0.1679, 0.6688, 0.5364], ["Ga", 0.333, 0.0004, 0.5376], ["Ga", 0.1672, 0.1651, 0.536], ["Ga", 0.336, 0.5017, 0.5366], ["Ga", 0.5013, 0.8343, 0.5369], ["Ga", 0.4988, 0.3335, 0.5381], ["Ga", 0.6658, 0.6669, 0.5387], ["Ga", 0.8318, 0.9999, 0.5371], ["Ga", 0.6666, 0.1658, 0.5379], ["Ga", 0.83, 0.5005, 0.5373], ["Ga", 0.9991, 0.8313, 0.5378], ["Ga", 0.9982, 0.3318, 0.5357], ["N", 0.0, 0.5, 0.5241], ["N", 0.1667, 0.8333, 0.5241], ["N", 0.0, 0.0, 0.5241], ["N", 0.1667, 0.3333, 0.5241], ["N", 0.3333, 0.6667, 0.5241], ["N", 0.3333, 0.1667, 0.5241], ["N", 0.5, 0.5, 0.5241], ["N", 0.6667, 0.8333, 0.5241], ["N", 0.5, 0.0, 0.5241], ["N", 0.6667, 0.3333, 0.5241], ["N", 0.8333, 0.6667, 0.5241], ["N", 0.8333, 0.1667, 0.5241], ["Ga", 0.0, 0.5, 0.4827], ["Ga", 0.1667, 0.8333, 0.4827], ["Ga", 0.0, 0.0, 0.4827], ["Ga", 0.1667, 0.3333, 0.4827], ["Ga", 0.3333, 0.6667, 0.4827], ["Ga", 0.3333, 0.1667, 0.4827], ["Ga", 0.5, 0.5, 0.4827], ["Ga", 0.6667, 0.8333, 0.4827], ["Ga", 0.5, 0.0, 0.4827], ["Ga", 0.6667, 0.3333, 0.4827], ["Ga", 0.8333, 0.6667, 0.4827], ["Ga", 0.8333, 0.1667, 0.4827], ["N", 0.1667, 0.6667, 0.4692], ["N", 0.3333, 1.0, 0.4692], ["N", 0.1667, 0.1667, 0.4692], ["N", 0.3333, 0.5, 0.4692], ["N", 0.5, 0.8333, 0.4692], ["N", 0.5, 0.3333, 0.4692], ["N", 0.6667, 0.6667, 0.4692], ["N", 0.8333, 1.0, 0.4692], ["N", 0.6667, 0.1667, 0.4692], ["N", 0.8333, 0.5, 0.4692], ["N", 0.0, 0.8333, 0.4692], ["N", 1.0, 0.3333, 0.4692], ["Ga", 0.1667, 0.6667, 0.4279], ["Ga", 0.3333, 1.0, 0.4279], ["Ga", 0.1667, 0.1667, 0.4279], ["Ga", 0.3333, 0.5, 0.4279], ["Ga", 0.5, 0.8333, 0.4279], ["Ga", 0.5, 0.3333, 0.4279], ["Ga", 0.6667, 0.6667, 0.4279], ["Ga", 0.8333, 1.0, 0.4279], ["Ga", 0.6667, 0.1667, 0.4279], ["Ga", 0.8333, 0.5, 0.4279], ["Ga", 0.0, 0.8333, 0.4279], ["Ga", 1.0, 0.3333, 0.4279], ["N", 0.0, 0.5, 0.4144], ["N", 0.1667, 0.8333, 0.4144], ["N", 0.0, 0.0, 0.4144], ["N", 0.1667, 0.3333, 0.4144], ["N", 0.3333, 0.6667, 0.4144], ["N", 0.3333, 0.1667, 0.4144], ["N", 0.5, 0.5, 0.4144], ["N", 0.6667, 0.8333, 0.4144], ["N", 0.5, 0.0, 0.4144], ["N", 0.6667, 0.3333, 0.4144], ["N", 0.8333, 0.6667, 0.4144], ["N", 0.8333, 0.1667, 0.4144], ["Ga", 0.0, 0.5, 0.3731], ["Ga", 0.1667, 0.8333, 0.3731], ["Ga", 0.0, 0.0, 0.3731], ["Ga", 0.1667, 0.3333, 0.3731], ["Ga", 0.3333, 0.6667, 0.3731], ["Ga", 0.3333, 0.1667, 0.3731], ["Ga", 0.5, 0.5, 0.3731], ["Ga", 0.6667, 0.8333, 0.3731], ["Ga", 0.5, 0.0, 0.3731], ["Ga", 0.6667, 0.3333, 0.3731], ["Ga", 0.8333, 0.6667, 0.3731], ["Ga", 0.8333, 0.1667, 0.3731], ["N", 0.1667, 0.6667, 0.3596], ["N", 0.3333, 1.0, 0.3596], ["N", 0.1667, 0.1667, 0.3596], ["N", 0.3333, 0.5, 0.3596], ["N", 0.5, 0.8333, 0.3596], ["N", 0.5, 0.3333, 0.3596], ["N", 0.6667, 0.6667, 0.3596], ["N", 0.8333, 1.0, 0.3596], ["N", 0.6667, 0.1667, 0.3596], ["N", 0.8333, 0.5, 0.3596], ["N", 0.0, 0.8333, 0.3596], ["N", 1.0, 0.3333, 0.3596], ["H", 0.3333, 1.0, 0.338], ["H", 0.1667, 0.1667, 0.338], ["H", 0.3333, 0.5, 0.338], ["H", 0.5, 0.8333, 0.338], ["H", 0.6667, 0.6667, 0.338], ["H", 0.6667, 0.1667, 0.338], ["H", 0.8333, 0.5, 0.338], ["H", 0.0, 0.8333, 0.338], ["H", 1.0, 0.3333, 0.338], ["Ga", 0.9978, 0.4952, 0.9981], ["Ga", 0.1627, 0.8333, 0.0015], ["Ga", 0.0055, 0.0086, 0.0014], ["Ga", 0.1749, 0.3391, 0.0002], ["Ga", 0.3341, 0.6656, 0.9984], ["Ga", 0.338, 0.1671, 0.0003], ["Ga", 0.5027, 0.497, 0.9998], ["Ga", 0.6686, 0.8335, 0.9989], ["Ga", 0.5053, 0.001, 0.002], ["Ga", 0.6719, 0.3363, 0.0035], ["Ga", 0.8374, 0.6795, 0.9996], ["Ga", 0.8345, 0.165, 0.002], ["N", 0.1647, 0.664, 0.0114], ["N", 0.3351, 0.9981, 0.0129], ["N", 0.1751, 0.1722, 0.0139], ["N", 0.3416, 0.5063, 0.0135], ["N", 0.4995, 0.8311, 0.0133], ["N", 0.5026, 0.3319, 0.0148], ["N", 0.666, 0.667, 0.0127], ["N", 0.8345, 0.9985, 0.0142], ["N", 0.6695, 0.1688, 0.0148], ["N", 0.8381, 0.5088, 0.0124], ["N", 0.0032, 0.8396, 0.0153], ["N", 0.0014, 0.3335, 0.0134], ["Ga", 0.1666, 0.6657, 0.0541], ["Ga", 0.3335, 0.0, 0.0549], ["Ga", 0.1679, 0.1676, 0.055], ["Ga", 0.3349, 0.5013, 0.0546], ["Ga", 0.4998, 0.832, 0.0546], ["Ga", 0.4997, 0.3333, 0.0556], ["Ga", 0.6664, 0.6668, 0.0544], ["Ga", 0.8332, 0.999, 0.0552], ["Ga", 0.6671, 0.1666, 0.0559], ["Ga", 0.8353, 0.5026, 0.0546], ["Ga", 0.0001, 0.8341, 0.0556], ["Ga", 0.0005, 0.3337, 0.0547], ["N", 0.0, 0.5, 0.0684], ["N", 0.1667, 0.8333, 0.0684], ["N", 0.0, 0.0, 0.0684], ["N", 0.1667, 0.3333, 0.0684], ["N", 0.3333, 0.6667, 0.0684], ["N", 0.3333, 0.1667, 0.0684], ["N", 0.5, 0.5, 0.0684], ["N", 0.6667, 0.8333, 0.0684], ["N", 0.5, 0.0, 0.0684], ["N", 0.6667, 0.3333, 0.0684], ["N", 0.8333, 0.6667, 0.0684], ["N", 0.8333, 0.1667, 0.0684], ["Ga", 0.0, 0.5, 0.1097], ["Ga", 0.1667, 0.8333, 0.1097], ["Ga", 0.0, 0.0, 0.1097], ["Ga", 0.1667, 0.3333, 0.1097], ["Ga", 0.3333, 0.6667, 0.1097], ["Ga", 0.3333, 0.1667, 0.1097], ["Ga", 0.5, 0.5, 0.1097], ["Ga", 0.6667, 0.8333, 0.1097], ["Ga", 0.5, 0.0, 0.1097], ["Ga", 0.6667, 0.3333, 0.1097], ["Ga", 0.8333, 0.6667, 0.1097], ["Ga", 0.8333, 0.1667, 0.1097], ["N", 0.1667, 0.6667, 0.1232], ["N", 0.3333, 1.0, 0.1232], ["N", 0.1667, 0.1667, 0.1232], ["N", 0.3333, 0.5, 0.1232], ["N", 0.5, 0.8333, 0.1232], ["N", 0.5, 0.3333, 0.1232], ["N", 0.6667, 0.6667, 0.1232], ["N", 0.8333, 1.0, 0.1232], ["N", 0.6667, 0.1667, 0.1232], ["N", 0.8333, 0.5, 0.1232], ["N", 0.0, 0.8333, 0.1232], ["N", 1.0, 0.3333, 0.1232], ["Ga", 0.1667, 0.6667, 0.1645], ["Ga", 0.3333, 1.0, 0.1645], ["Ga", 0.1667, 0.1667, 0.1645], ["Ga", 0.3333, 0.5, 0.1645], ["Ga", 0.5, 0.8333, 0.1645], ["Ga", 0.5, 0.3333, 0.1645], ["Ga", 0.6667, 0.6667, 0.1645], ["Ga", 0.8333, 1.0, 0.1645], ["Ga", 0.6667, 0.1667, 0.1645], ["Ga", 0.8333, 0.5, 0.1645], ["Ga", 0.0, 0.8333, 0.1645], ["Ga", 1.0, 0.3333, 0.1645], ["N", 0.0, 0.5, 0.178], ["N", 0.1667, 0.8333, 0.178], ["N", 0.0, 0.0, 0.178], ["N", 0.1667, 0.3333, 0.178], ["N", 0.3333, 0.6667, 0.178], ["N", 0.3333, 0.1667, 0.178], ["N", 0.5, 0.5, 0.178], ["N", 0.6667, 0.8333, 0.178], ["N", 0.5, 0.0, 0.178], ["N", 0.6667, 0.3333, 0.178], ["N", 0.8333, 0.6667, 0.178], ["N", 0.8333, 0.1667, 0.178], ["Ga", 0.0, 0.5, 0.2194], ["Ga", 0.1667, 0.8333, 0.2194], ["Ga", 0.0, 0.0, 0.2194], ["Ga", 0.1667, 0.3333, 0.2194], ["Ga", 0.3333, 0.6667, 0.2194], ["Ga", 0.3333, 0.1667, 0.2194], ["Ga", 0.5, 0.5, 0.2194], ["Ga", 0.6667, 0.8333, 0.2194], ["Ga", 0.5, 0.0, 0.2194], ["Ga", 0.6667, 0.3333, 0.2194], ["Ga", 0.8333, 0.6667, 0.2194], ["Ga", 0.8333, 0.1667, 0.2194], ["N", 0.1667, 0.6667, 0.2329], ["N", 0.3333, 1.0, 0.2329], ["N", 0.1667, 0.1667, 0.2329], ["N", 0.3333, 0.5, 0.2329], ["N", 0.5, 0.8333, 0.2329], ["N", 0.5, 0.3333, 0.2329], ["N", 0.6667, 0.6667, 0.2329], ["N", 0.8333, 1.0, 0.2329], ["N", 0.6667, 0.1667, 0.2329], ["N", 0.8333, 0.5, 0.2329], ["N", 0.0, 0.8333, 0.2329], ["N", 1.0, 0.3333, 0.2329], ["H", 0.3333, 1.0, 0.2544], ["H", 0.1667, 0.1667, 0.2544], ["H", 0.3333, 0.5, 0.2544], ["H", 0.5, 0.8333, 0.2544], ["H", 0.6667, 0.6667, 0.2544], ["H", 0.6667, 0.1667, 0.2544], ["H", 0.8333, 0.5, 0.2544], ["H", 0.0, 0.8333, 0.2544], ["H", 1.0, 0.3333, 0.2544], ["O", 0.3734, 0.7596, 0.9084], ["O", 0.1412, 0.8565, 0.9623], ["O", 0.3648, 0.4035, 0.7588], ["Si", 0.2261, 0.3997, 0.7432], ["La", 0.7452, 0.5081, 0.8221], ["Si", 0.4491, 0.0586, 0.8655], ["O", 0.8428, 0.1214, 0.8255], ["O", 0.7727, 0.8265, 0.8205], ["Si", 0.9352, 0.4347, 0.6944], ["O", 0.1829, 0.8153, 0.6316], ["O", 0.2501, 0.2683, 0.9112], ["O", 0.229, 0.2509, 0.8385], ["La", 0.6421, 0.1373, 0.6626], ["La", 0.0944, 0.1467, 0.7962], ["O", 0.8677, 0.8765, 0.872], ["O", 0.8283, 0.7217, 0.7778], ["O", 0.8704, 0.1212, 0.6797], ["Si", 0.776, 0.8316, 0.7857], ["O", 0.8095, 0.1357, 0.9631], ["O", 0.033, 0.0286, 0.9623], ["O", 0.589, 0.7728, 0.8784], ["O", 0.4921, 0.9357, 0.8663], ["O", 0.4588, 0.9622, 0.6298], ["O", 0.6562, 0.8404, 0.7177], ["Si", 0.331, 0.4283, 0.9031], ["O", 0.0905, 0.0072, 0.6735], ["O", 0.7081, 0.4782, 0.8762], ["La", 0.0229, 0.2579, 0.9334], ["La", 0.815, 0.8702, 0.6617], ["La", 0.4964, 0.1665, 0.7942], ["O", 0.4597, 0.4802, 0.6329], ["O", 0.1277, 0.2529, 0.6512], ["O", 0.5879, 0.1103, 0.7126], ["Si", 0.6621, 0.3384, 0.8937], ["O", 0.1919, 0.3667, 0.9632], ["O", 0.5321, 0.005, 0.9625], ["Si", 0.3044, 0.6102, 0.8242], ["Si", 0.3263, 0.817, 0.6417], ["La", 0.1281, 0.074, 0.8787], ["O", 0.607, 0.5676, 0.7331], ["O", 0.6703, 0.016, 0.9164], ["O", 0.8171, 0.5632, 0.9303], ["Si", 0.3378, 0.6226, 0.9289], ["Si", 0.5179, 0.4239, 0.7513], ["La", 0.3412, 0.5418, 0.6683], ["O", 0.0051, 0.6012, 0.6992], ["O", 0.4049, 0.4526, 0.8727], ["O", 0.1882, 0.502, 0.7632], ["O", 0.6738, 0.3369, 0.9623], ["O", 0.0144, 0.8777, 0.9169], ["O", 0.2766, 0.1423, 0.6301], ["O", 0.9531, 0.4492, 0.9592], ["O", 0.3259, 0.6789, 0.6282], ["Si", 0.1358, 0.1058, 0.6463], ["Si", 0.9762, 0.2453, 0.659], ["O", 0.0972, 0.2432, 0.7438], ["O", 0.9109, 0.7033, 0.8418], ["Si", 0.5209, 0.3245, 0.9504], ["O", 0.1156, 0.8314, 0.7409], ["O", 0.3313, 0.0255, 0.8894], ["O", 0.8228, 0.7348, 0.7037], ["O", 0.5012, 0.3673, 0.8281], ["Si", 0.901, 0.8416, 0.8404], ["Si", 0.0632, 0.4689, 0.7869], ["O", 0.8809, 0.2242, 0.6307], ["La", 0.6429, 0.464, 0.6613], ["Si", 0.4778, 0.1668, 0.7111], ["Si", 0.6709, 0.9999, 0.9495], ["La", 0.4376, 0.7748, 0.7583], ["O", 0.2161, 0.4871, 0.9103], ["O", 0.6605, 0.8555, 0.9603], ["O", 0.9786, 0.1526, 0.8902], ["O", 0.0373, 0.4029, 0.6722], ["O", 0.3255, 0.7973, 0.6751], ["O", 0.9554, 0.2977, 0.7856], ["Si", 0.255, 0.9725, 0.7514], ["Si", 0.3795, 0.392, 0.84], ["O", 0.8615, 0.7586, 0.9639], ["O", 0.4502, 0.5681, 0.9218], ["O", 0.9952, 0.015, 0.6267], ["O", 0.3992, 0.0661, 0.8346], ["O", 0.6367, 0.2997, 0.6295], ["La", 0.8337, 0.1236, 0.7376], ["O", 0.908, 0.3542, 0.7238], ["O", 0.6172, 0.4235, 0.7758], ["O", 0.2866, 0.4855, 0.714], ["O", 0.3797, 0.5164, 0.821], ["O", 0.8071, 0.6699, 0.6339], ["O", 0.044, 0.9791, 0.8308], ["O", 0.5013, 0.2943, 0.7318], ["O", 0.32, 0.6779, 0.9588], ["La", 0.7421, 0.6871, 0.9055], ["O", 0.6208, 0.7823, 0.7752], ["O", 0.4865, 0.219, 0.6789], ["O", 0.7381, 0.294, 0.8157], ["O", 0.2472, 0.083, 0.7723], ["O", 0.7864, 0.3323, 0.9131], ["La", 0.8874, 0.6158, 0.7461], ["O", 0.7904, 0.3762, 0.6771], ["Si", 0.6637, 0.7015, 0.7117], ["Si", 0.4479, 0.7773, 0.8766], ["La", 0.1381, 0.8379, 0.6906], ["O", 0.6749, 0.8835, 0.6301], ["O", 0.3928, 0.1751, 0.9614], ["La", 0.7632, 0.0277, 0.8708], ["O", 0.3161, 0.041, 0.7186], ["O", 0.5979, 0.1981, 0.8743], ["O", 0.5381, 0.3164, 0.9166], ["O", 0.324, 0.6671, 0.8565], ["O", 0.8855, 0.9863, 0.7726], ["O", 0.1373, 0.503, 0.8177], ["O", 0.5776, 0.6362, 0.6816], ["La", 0.3413, 0.9487, 0.9335], ["Si", 0.8206, 0.4313, 0.9415], ["O", 0.5242, 0.4607, 0.9624], ["Si", 0.8023, 0.202, 0.803], ["Si", 0.0087, 0.8785, 0.9506], ["O", 0.3816, 0.9529, 0.7633], ["O", 0.362, 0.7342, 0.8019], ["O", 0.9759, 0.5456, 0.7815], ["O", 0.6927, 0.1131, 0.7775]]}, "structure_after_r2scan": {"lattice_angstrom": [[9.567, 5.524, 0.0], [-9.567, 5.524, 0.0], [0.0, 0.0, 47.361]], "sites_fractional": [["Ga", 0.9969, 0.5016, 0.5858], ["Ga", 0.165, 0.8355, 0.5935], ["Ga", 0.9959, 0.9991, 0.5891], ["Ga", 0.1672, 0.3328, 0.5859], ["Ga", 0.3333, 0.6674, 0.5902], ["Ga", 0.3315, 0.1669, 0.5936], ["Ga", 0.4972, 0.4991, 0.5958], ["Ga", 0.6642, 0.8379, 0.5943], ["Ga", 0.4961, 0.9964, 0.5917], ["Ga", 0.6613, 0.328, 0.5927], ["Ga", 0.8278, 0.6701, 0.596], ["Ga", 0.8362, 0.1669, 0.5936], ["N", 0.1645, 0.668, 0.5782], ["N", 0.3307, 0.0009, 0.5788], ["N", 0.1659, 0.1672, 0.5773], ["N", 0.3324, 0.5005, 0.5787], ["N", 0.4977, 0.8326, 0.5777], ["N", 0.4959, 0.3331, 0.5794], ["N", 0.6617, 0.6677, 0.5802], ["N", 0.8318, 0.003, 0.5779], ["N", 0.6675, 0.1626, 0.5795], ["N", 0.8292, 0.5011, 0.5797], ["N", 0.998, 0.8306, 0.5794], ["N", 0.0006, 0.3355, 0.5779], ["Ga", 0.1679, 0.6688, 0.5368], ["Ga", 0.3331, 0.0005, 0.5379], ["Ga", 0.1674, 0.1655, 0.5365], ["Ga", 0.3358, 0.5015, 0.5371], ["Ga", 0.5015, 0.8343, 0.5374], ["Ga", 0.4988, 0.3335, 0.5384], ["Ga", 0.6658, 0.6671, 0.5391], ["Ga", 0.8318, 0.9998, 0.5374], ["Ga", 0.6665, 0.1656, 0.5382], ["Ga", 0.8303, 0.5008, 0.5377], ["Ga", 0.9993, 0.8314, 0.5381], ["Ga", 0.9987, 0.332, 0.5361], ["N", 0.0, 0.5, 0.5241], ["N", 0.1667, 0.8333, 0.5241], ["N", 0.0, 0.0, 0.5241], ["N", 0.1667, 0.3333, 0.5241], ["N", 0.3333, 0.6667, 0.5241], ["N", 0.3333, 0.1667, 0.5241], ["N", 0.5, 0.5, 0.5241], ["N", 0.6667, 0.8333, 0.5241], ["N", 0.5, 0.0, 0.5241], ["N", 0.6667, 0.3333, 0.5241], ["N", 0.8333, 0.6667, 0.5241], ["N", 0.8333, 0.1667, 0.5241], ["Ga", 0.0, 0.5, 0.4827], ["Ga", 0.1667, 0.8333, 0.4827], ["Ga", 0.0, 0.0, 0.4827], ["Ga", 0.1667, 0.3333, 0.4827], ["Ga", 0.3333, 0.6667, 0.4827], ["Ga", 0.3333, 0.1667, 0.4827], ["Ga", 0.5, 0.5, 0.4827], ["Ga", 0.6667, 0.8333, 0.4827], ["Ga", 0.5, 0.0, 0.4827], ["Ga", 0.6667, 0.3333, 0.4827], ["Ga", 0.8333, 0.6667, 0.4827], ["Ga", 0.8333, 0.1667, 0.4827], ["N", 0.1667, 0.6667, 0.4692], ["N", 0.3333, 1.0, 0.4692], ["N", 0.1667, 0.1667, 0.4692], ["N", 0.3333, 0.5, 0.4692], ["N", 0.5, 0.8333, 0.4692], ["N", 0.5, 0.3333, 0.4692], ["N", 0.6667, 0.6667, 0.4692], ["N", 0.8333, 1.0, 0.4692], ["N", 0.6667, 0.1667, 0.4692], ["N", 0.8333, 0.5, 0.4692], ["N", 0.0, 0.8333, 0.4692], ["N", 1.0, 0.3333, 0.4692], ["Ga", 0.1667, 0.6667, 0.4279], ["Ga", 0.3333, 1.0, 0.4279], ["Ga", 0.1667, 0.1667, 0.4279], ["Ga", 0.3333, 0.5, 0.4279], ["Ga", 0.5, 0.8333, 0.4279], ["Ga", 0.5, 0.3333, 0.4279], ["Ga", 0.6667, 0.6667, 0.4279], ["Ga", 0.8333, 1.0, 0.4279], ["Ga", 0.6667, 0.1667, 0.4279], ["Ga", 0.8333, 0.5, 0.4279], ["Ga", 0.0, 0.8333, 0.4279], ["Ga", 1.0, 0.3333, 0.4279], ["N", 0.0, 0.5, 0.4144], ["N", 0.1667, 0.8333, 0.4144], ["N", 0.0, 0.0, 0.4144], ["N", 0.1667, 0.3333, 0.4144], ["N", 0.3333, 0.6667, 0.4144], ["N", 0.3333, 0.1667, 0.4144], ["N", 0.5, 0.5, 0.4144], ["N", 0.6667, 0.8333, 0.4144], ["N", 0.5, 0.0, 0.4144], ["N", 0.6667, 0.3333, 0.4144], ["N", 0.8333, 0.6667, 0.4144], ["N", 0.8333, 0.1667, 0.4144], ["Ga", 0.0, 0.5, 0.3731], ["Ga", 0.1667, 0.8333, 0.3731], ["Ga", 0.0, 0.0, 0.3731], ["Ga", 0.1667, 0.3333, 0.3731], ["Ga", 0.3333, 0.6667, 0.3731], ["Ga", 0.3333, 0.1667, 0.3731], ["Ga", 0.5, 0.5, 0.3731], ["Ga", 0.6667, 0.8333, 0.3731], ["Ga", 0.5, 0.0, 0.3731], ["Ga", 0.6667, 0.3333, 0.3731], ["Ga", 0.8333, 0.6667, 0.3731], ["Ga", 0.8333, 0.1667, 0.3731], ["N", 0.1667, 0.6667, 0.3596], ["N", 0.3333, 1.0, 0.3596], ["N", 0.1667, 0.1667, 0.3596], ["N", 0.3333, 0.5, 0.3596], ["N", 0.5, 0.8333, 0.3596], ["N", 0.5, 0.3333, 0.3596], ["N", 0.6667, 0.6667, 0.3596], ["N", 0.8333, 1.0, 0.3596], ["N", 0.6667, 0.1667, 0.3596], ["N", 0.8333, 0.5, 0.3596], ["N", 0.0, 0.8333, 0.3596], ["N", 1.0, 0.3333, 0.3596], ["H", 0.3333, 1.0, 0.338], ["H", 0.1667, 0.1667, 0.338], ["H", 0.3333, 0.5, 0.338], ["H", 0.5, 0.8333, 0.338], ["H", 0.6667, 0.6667, 0.338], ["H", 0.6667, 0.1667, 0.338], ["H", 0.8333, 0.5, 0.338], ["H", 0.0, 0.8333, 0.338], ["H", 1.0, 0.3333, 0.338], ["Ga", 0.9968, 0.4938, 0.998], ["Ga", 0.1623, 0.8322, 0.0009], ["Ga", 0.0043, 0.0055, 0.0008], ["Ga", 0.1732, 0.3368, 0.0002], ["Ga", 0.3343, 0.6636, 0.9984], ["Ga", 0.3374, 0.1653, 0.0001], ["Ga", 0.5014, 0.4943, 0.9997], ["Ga", 0.6681, 0.8323, 0.9993], ["Ga", 0.5034, 0.9991, 0.0021], ["Ga", 0.6709, 0.3349, 0.0032], ["Ga", 0.8373, 0.6775, 0.9998], ["Ga", 0.8335, 0.1636, 0.0018], ["N", 0.1645, 0.663, 0.0114], ["N", 0.3339, 0.9964, 0.0133], ["N", 0.1741, 0.1697, 0.0138], ["N", 0.3407, 0.504, 0.0137], ["N", 0.4987, 0.8297, 0.0137], ["N", 0.502, 0.3298, 0.015], ["N", 0.6653, 0.665, 0.0128], ["N", 0.8349, 0.9978, 0.0144], ["N", 0.6687, 0.1675, 0.0148], ["N", 0.8372, 0.5068, 0.0127], ["N", 0.0036, 0.8385, 0.0154], ["N", 1.0, 0.3323, 0.0136], ["Ga", 0.1664, 0.6657, 0.0538], ["Ga", 0.3331, 0.9997, 0.0547], ["Ga", 0.1678, 0.1672, 0.0547], ["Ga", 0.3349, 0.5012, 0.0545], ["Ga", 0.4996, 0.8318, 0.0546], ["Ga", 0.4996, 0.333, 0.0554], ["Ga", 0.6662, 0.6665, 0.0542], ["Ga", 0.8335, 0.9991, 0.055], ["Ga", 0.667, 0.1666, 0.0556], ["Ga", 0.835, 0.5023, 0.0544], ["Ga", 0.0003, 0.8342, 0.0555], ["Ga", 0.0002, 0.3335, 0.0546], ["N", 0.0, 0.5, 0.0684], ["N", 0.1667, 0.8333, 0.0684], ["N", 0.0, 0.0, 0.0684], ["N", 0.1667, 0.3333, 0.0684], ["N", 0.3333, 0.6667, 0.0684], ["N", 0.3333, 0.1667, 0.0684], ["N", 0.5, 0.5, 0.0684], ["N", 0.6667, 0.8333, 0.0684], ["N", 0.5, 0.0, 0.0684], ["N", 0.6667, 0.3333, 0.0684], ["N", 0.8333, 0.6667, 0.0684], ["N", 0.8333, 0.1667, 0.0684], ["Ga", 0.0, 0.5, 0.1097], ["Ga", 0.1667, 0.8333, 0.1097], ["Ga", 0.0, 0.0, 0.1097], ["Ga", 0.1667, 0.3333, 0.1097], ["Ga", 0.3333, 0.6667, 0.1097], ["Ga", 0.3333, 0.1667, 0.1097], ["Ga", 0.5, 0.5, 0.1097], ["Ga", 0.6667, 0.8333, 0.1097], ["Ga", 0.5, 0.0, 0.1097], ["Ga", 0.6667, 0.3333, 0.1097], ["Ga", 0.8333, 0.6667, 0.1097], ["Ga", 0.8333, 0.1667, 0.1097], ["N", 0.1667, 0.6667, 0.1232], ["N", 0.3333, 1.0, 0.1232], ["N", 0.1667, 0.1667, 0.1232], ["N", 0.3333, 0.5, 0.1232], ["N", 0.5, 0.8333, 0.1232], ["N", 0.5, 0.3333, 0.1232], ["N", 0.6667, 0.6667, 0.1232], ["N", 0.8333, 1.0, 0.1232], ["N", 0.6667, 0.1667, 0.1232], ["N", 0.8333, 0.5, 0.1232], ["N", 0.0, 0.8333, 0.1232], ["N", 1.0, 0.3333, 0.1232], ["Ga", 0.1667, 0.6667, 0.1645], ["Ga", 0.3333, 1.0, 0.1645], ["Ga", 0.1667, 0.1667, 0.1645], ["Ga", 0.3333, 0.5, 0.1645], ["Ga", 0.5, 0.8333, 0.1645], ["Ga", 0.5, 0.3333, 0.1645], ["Ga", 0.6667, 0.6667, 0.1645], ["Ga", 0.8333, 1.0, 0.1645], ["Ga", 0.6667, 0.1667, 0.1645], ["Ga", 0.8333, 0.5, 0.1645], ["Ga", 0.0, 0.8333, 0.1645], ["Ga", 1.0, 0.3333, 0.1645], ["N", 0.0, 0.5, 0.178], ["N", 0.1667, 0.8333, 0.178], ["N", 0.0, 0.0, 0.178], ["N", 0.1667, 0.3333, 0.178], ["N", 0.3333, 0.6667, 0.178], ["N", 0.3333, 0.1667, 0.178], ["N", 0.5, 0.5, 0.178], ["N", 0.6667, 0.8333, 0.178], ["N", 0.5, 0.0, 0.178], ["N", 0.6667, 0.3333, 0.178], ["N", 0.8333, 0.6667, 0.178], ["N", 0.8333, 0.1667, 0.178], ["Ga", 0.0, 0.5, 0.2194], ["Ga", 0.1667, 0.8333, 0.2194], ["Ga", 0.0, 0.0, 0.2194], ["Ga", 0.1667, 0.3333, 0.2194], ["Ga", 0.3333, 0.6667, 0.2194], ["Ga", 0.3333, 0.1667, 0.2194], ["Ga", 0.5, 0.5, 0.2194], ["Ga", 0.6667, 0.8333, 0.2194], ["Ga", 0.5, 0.0, 0.2194], ["Ga", 0.6667, 0.3333, 0.2194], ["Ga", 0.8333, 0.6667, 0.2194], ["Ga", 0.8333, 0.1667, 0.2194], ["N", 0.1667, 0.6667, 0.2329], ["N", 0.3333, 1.0, 0.2329], ["N", 0.1667, 0.1667, 0.2329], ["N", 0.3333, 0.5, 0.2329], ["N", 0.5, 0.8333, 0.2329], ["N", 0.5, 0.3333, 0.2329], ["N", 0.6667, 0.6667, 0.2329], ["N", 0.8333, 1.0, 0.2329], ["N", 0.6667, 0.1667, 0.2329], ["N", 0.8333, 0.5, 0.2329], ["N", 0.0, 0.8333, 0.2329], ["N", 1.0, 0.3333, 0.2329], ["H", 0.3333, 1.0, 0.2544], ["H", 0.1667, 0.1667, 0.2544], ["H", 0.3333, 0.5, 0.2544], ["H", 0.5, 0.8333, 0.2544], ["H", 0.6667, 0.6667, 0.2544], ["H", 0.6667, 0.1667, 0.2544], ["H", 0.8333, 0.5, 0.2544], ["H", 0.0, 0.8333, 0.2544], ["H", 1.0, 0.3333, 0.2544], ["O", 0.3791, 0.7541, 0.909], ["O", 0.1427, 0.8556, 0.9617], ["O", 0.3738, 0.4076, 0.7589], ["Si", 0.2322, 0.3993, 0.7439], ["La", 0.7471, 0.4979, 0.8214], ["Si", 0.4426, 0.0451, 0.8644], ["O", 0.8446, 0.1106, 0.8254], ["O", 0.7644, 0.8211, 0.818], ["Si", 0.9441, 0.4344, 0.6953], ["O", 0.1842, 0.8155, 0.6319], ["O", 0.2479, 0.2611, 0.9119], ["O", 0.2299, 0.2412, 0.8379], ["La", 0.6475, 0.1419, 0.6625], ["La", 0.0982, 0.1359, 0.7948], ["O", 0.8725, 0.9005, 0.8696], ["O", 0.8313, 0.7128, 0.7779], ["O", 0.8758, 0.1244, 0.679], ["Si", 0.776, 0.823, 0.7832], ["O", 0.8064, 0.135, 0.9633], ["O", 0.0282, 0.0214, 0.962], ["O", 0.5938, 0.7697, 0.878], ["O", 0.4827, 0.9209, 0.8658], ["O", 0.4609, 0.9627, 0.6301], ["O", 0.7153, 0.855, 0.7135], ["Si", 0.3304, 0.4207, 0.903], ["O", 0.0916, 0.0115, 0.6742], ["O", 0.7071, 0.4558, 0.8745], ["La", 0.0199, 0.2566, 0.9328], ["La", 0.8174, 0.8748, 0.6631], ["La", 0.5017, 0.1578, 0.7929], ["O", 0.4634, 0.4822, 0.6333], ["O", 0.1324, 0.2553, 0.6502], ["O", 0.5926, 0.1137, 0.7115], ["Si", 0.6575, 0.3214, 0.8937], ["O", 0.1863, 0.3631, 0.9636], ["O", 0.5271, 0.0007, 0.963], ["Si", 0.3029, 0.5982, 0.826], ["Si", 0.3281, 0.8177, 0.6421], ["La", 0.123, 0.0733, 0.8776], ["O", 0.6214, 0.5697, 0.7342], ["O", 0.6605, 0.0118, 0.9169], ["O", 0.8152, 0.5602, 0.9287], ["Si", 0.3411, 0.6157, 0.929], ["Si", 0.5247, 0.4229, 0.7512], ["La", 0.3411, 0.5392, 0.6691], ["O", 0.0222, 0.6006, 0.701], ["O", 0.4047, 0.4394, 0.8727], ["O", 0.1919, 0.4969, 0.7653], ["O", 0.6724, 0.3385, 0.9624], ["O", 0.0121, 0.8731, 0.916], ["O", 0.2785, 0.1391, 0.6304], ["O", 0.9493, 0.449, 0.9596], ["O", 0.326, 0.6783, 0.6288], ["Si", 0.1379, 0.1057, 0.6464], ["Si", 0.9816, 0.2484, 0.6583], ["O", 0.1057, 0.2422, 0.7442], ["O", 0.8722, 0.6948, 0.8486], ["Si", 0.5168, 0.3186, 0.95], ["O", 0.117, 0.8297, 0.7404], ["O", 0.3241, 0.0159, 0.888], ["O", 0.824, 0.6997, 0.6993], ["O", 0.5051, 0.3604, 0.8281], ["Si", 0.8904, 0.8434, 0.839], ["Si", 0.0641, 0.46, 0.7885], ["O", 0.8872, 0.2321, 0.6303], ["La", 0.6537, 0.4717, 0.6618], ["Si", 0.4803, 0.1677, 0.71], ["Si", 0.667, 0.9976, 0.9498], ["La", 0.4222, 0.7537, 0.7611], ["O", 0.2171, 0.4818, 0.9104], ["O", 0.6603, 0.8565, 0.9614], ["O", 0.9768, 0.1573, 0.8902], ["O", 0.0456, 0.4035, 0.6727], ["O", 0.328, 0.8005, 0.6755], ["O", 0.9591, 0.29, 0.7862], ["Si", 0.2601, 0.9689, 0.7501], ["Si", 0.3811, 0.3821, 0.8396], ["O", 0.8644, 0.7514, 0.9644], ["O", 0.4505, 0.5586, 0.9216], ["O", 0.9971, 0.0153, 0.627], ["O", 0.4019, 0.0598, 0.8334], ["O", 0.6456, 0.3062, 0.6297], ["La", 0.8392, 0.117, 0.737], ["O", 0.9137, 0.3535, 0.7247], ["O", 0.6199, 0.4143, 0.7756], ["O", 0.2899, 0.4921, 0.7155], ["O", 0.3793, 0.5067, 0.8213], ["O", 0.8118, 0.6738, 0.6338], ["O", 0.042, 0.9599, 0.828], ["O", 0.5029, 0.2943, 0.7308], ["O", 0.3226, 0.6701, 0.9591], ["La", 0.7587, 0.6789, 0.8962], ["O", 0.6242, 0.7749, 0.7704], ["O", 0.4911, 0.2228, 0.6781], ["O", 0.7398, 0.2822, 0.8164], ["O", 0.2567, 0.0807, 0.7713], ["O", 0.783, 0.3232, 0.9139], ["La", 0.8952, 0.6056, 0.7464], ["O", 0.8004, 0.3824, 0.6778], ["Si", 0.6805, 0.6952, 0.7109], ["Si", 0.4493, 0.7673, 0.8769], ["La", 0.1351, 0.8339, 0.69], ["O", 0.6782, 0.888, 0.6307], ["O", 0.3921, 0.1689, 0.9618], ["La", 0.7579, 0.0346, 0.8712], ["O", 0.3202, 0.039, 0.7177], ["O", 0.5933, 0.1778, 0.8755], ["O", 0.5352, 0.3056, 0.9164], ["O", 0.3219, 0.6485, 0.8587], ["O", 0.889, 0.9786, 0.7713], ["O", 0.1359, 0.4935, 0.8196], ["O", 0.5727, 0.63, 0.6836], ["La", 0.3407, 0.9429, 0.9319], ["Si", 0.8182, 0.4303, 0.9411], ["O", 0.5126, 0.4493, 0.9628], ["Si", 0.805, 0.1919, 0.8029], ["Si", 0.0057, 0.8722, 0.9497], ["O", 0.3817, 0.9419, 0.7622], ["O", 0.3631, 0.7282, 0.8051], ["O", 0.9768, 0.5378, 0.7838], ["O", 0.6977, 0.1062, 0.777]]}, "definitions": "The barrier for holes is the channel's valence edge less the insulator's, and that for electrons is the insulator's conduction edge less the channel's. By our own rule, the glass's valence edge passes over one filled level for every 20 anions, which in oxides usually puts it 0.2 to 0.7 eV under the highest, and with nitrogen can put it further. Its conduction edge passes over up to as many empty levels that are spread over fewer than ten atoms.", "run_times": ["r²SCAN and HSE06 on the channel's crystal (4 atoms): 11 s on 16 vCPUs (Intel Xeon).", "melt, quench and vibrations of the glass with PET-MAD, 6 runs (112 atoms): 1,949 to 2,708 s each on 4 vCPUs (AMD EPYC).", "r²SCAN relaxation of the glass in the DFT code, 6 runs (112 atoms): 209 to 543 s each on 16 vCPUs (AMD EPYC).", "levels of the glass in the DFT code, once with HSE06 and twice with dielectric-dependent PBE0, 6 runs (112 atoms): 307 to 638 s each on 16 vCPUs (AMD EPYC).", "melt and quench of the insulator on the channel with PET-MAD, 10 runs (289 atoms): 918 to 1,954 s each on 16 vCPUs (AMD EPYC, Intel Xeon).", "r²SCAN relaxation of the stack in the DFT code, 10 runs (379 atoms): 397 to 1,774 s each on 16 vCPUs (AMD EPYC, Intel Xeon)."]}